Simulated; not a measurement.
{"formula": "TiFeGe", "space_group": "Pnma", "property": "magnetic ground state among collinear orders", "method": {"name": "r²SCAN", "program": "dft", "known_error": "On metals of V to Ni other than oxides and halides in our tests, it told rightly whether a magnet has a net moment or is an antiferromagnet in 82 of 96, made strong magnets' net moments 14% too large on average, and gave moments to 13 of 22 that have no magnetic order. Its competing phases and elements may have used any of our builds. Put on one zero, their energies agreed within 0.13 meV per atom in nine of ten, but about one magnetic run in fifty ended in another state."}, "notes": ["The moments are spins alone, and a site's is that within a sphere whose radius is about 0.4 of its atom's shortest bond.", "Moments that are too large can reverse the polarisation's sign, as they do in iron.", "In our tests r²SCAN made most magnetic metals' net moments too large, a few by over half. A weak moment can be several times too large, and even a large one may not be real."], "caution": "Some of these results are doubtful; see the notes after them.", "structure": {"cell": {"a": 6.41, "b": 3.537, "c": 7.566}, "sites": [["Ti", "4c", -0.0481, 0.25, 0.1758], ["Fe", "4c", 0.3734, 0.25, 0.9419], ["Ge", "4c", 0.2549, 0.25, 0.6333]], "relaxed_in": "r²SCAN", "starting_structure": "a calculated one from the Alexandria database"}, "values": {"magnetic_order": "ferromagnetic", "kind_of_order_is_decided_in_this_method": true, "net_moment_μB_per_formula_unit": 2.03, "magnetisation_T": 0.55, "site_moments_μB": {"Ti": -0.27, "Fe": 2.49}, "spin_polarisation_at_fermi_level_percent": -43, "list_of_orders": [{"order": "parallel spins", "energy_meV_per_magnetic_atom": 0}, {"order": "spins opposed in none of the Fe–Fe pairs at 2.56 Å, all at 4.33 Å and all at 5.66 Å", "energy_meV_per_magnetic_atom": 47}, {"order": "spins opposed in none of the Fe–Fe pairs at 2.56 Å, half at 4.33 Å and half at 5.66 Å", "energy_meV_per_magnetic_atom": 57}, {"order": "spins opposed in half of the Fe–Fe pairs at 2.56 Å, all at 4.33 Å and all at 5.66 Å", "energy_meV_per_magnetic_atom": 176}, {"order": "spins opposed in all of the Fe–Fe pairs at 2.56 Å, all at 4.33 Å and all at 5.66 Å", "energy_meV_per_magnetic_atom": 227}]}, "ground_state": {"method": "r²SCAN", "program": "dft", "energy_above_hull_meV_per_atom": 0}, "notes_on_the_results": {"notes": ["By their coarse meshes of k-points, the list's energies can be several meV off.", "The polarisation is averaged over about 0.1 eV, and is negative since it favours the minority spin.", "The crystal's relaxation moved far from the starting structure.", "The opposed moments on Ti are too small to count in the order's name, and over 0.5 μB they would make it ferrimagnetic.", "This is the lowest state found from 18 collinear starts. The list's distances and energies, per Fe, are from rougher runs with fewer k-points, on the structure relaxed from parallel spins. With the two compared states relaxed and with the full k-points, the best other state lies 44 meV per Fe higher. The list leaves out further states, from +180 up."]}}